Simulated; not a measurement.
{"film": "amorphous InGaZnO₄ of low density (5.24 g/cm³)", "defect": "one added H", "method": "Plane-wave PAW DFT in VASP 6.6.1, with the potentials In_d, Ga_d_GW, Zn, O and H, at 450 eV, in a periodic amorphous cell of about 72 metal atoms, made self-consistent at the one k-point (¼, ¼, ¼). Each run begins with a rough one in PBEsol, which in a charged cell gives a BRMIX warning, as it starts from neutral atoms. Every run is a single point at a structure that r²SCAN relaxed in our DFT code, in a cell that a learned potential had quenched. A defect's structure is a minimum from a search about one site. It needn't be the lowest there, nor its charge the stable one. The cell has one defect for about 100 O, and a uniform background cancels any charge. Its O are matched to the perfect film's by the least movement, which also names any vacant site, and a distance from the defect is from the nearest of that site and its H. r²SCAN and LAK are meta-GGAs, and HSE06 is a screened hybrid. A shift is a core electron's binding energy, as XPS sees it, less its element's mean in the perfect cell. An initial-state shift has no hole, and is that of the depth of r²SCAN's 1s level, for the metals too. A shift with the hole comes from the cost in total energy of taking an electron from one atom's O 1s, In 3d, Ga 2p or Zn 2p shell and out of the cell, while the valence electrons relax, without spin, and the atoms and the other core electrons are held. That cost less the 1s level's depth is set against its mean over eight O, or two atoms of that metal, drawn at random from the perfect cell, and the difference is added to the initial-state shift. A defect's cell is aligned with the perfect one on the levels of the half of the atoms that lie furthest from the defect. The atoms described are any hydroxyl's O, the nearest metal to any H on metal and, where electrons are trapped, the nearby metal or pair of metals whose spheres gain most s electrons in r²SCAN. Beside an H, those must also match the metals that hold the electrons in our DFT code. If that leaves no O or no metal, the most changed one is added, which is that within 4 Å whose 1s level the defect moves most, up or down. In, Ga and Zn count as bonded to O within 2.65, 2.35 and 2.5 Å, and to H within 2.45, 2.2 and 2.25, and H to O within 1.3.", "film's_making": "The film is modelled by 8 cubic, periodic and stoichiometric cells of 168 atoms, with no surface and no hydrogen of their own. A learned potential cooled each from a melt, at 10 K/ps from 1,900 to 700 K, in a swollen box that it then released, which left it less dense, with wider voids. r²SCAN relaxed the cells to zero pressure, though a cube keeps a shear stress of about 1 GPa, and aged them: it put a vacancy (neutral, and +2) or a proton at each O, or a hydride beside each metal atom, relaxed, undid that and relaxed again, and kept any form that was over 0.04 eV lower with no O–O or metal–metal bond. A wider search can still find lower ones. A sputtered or ALD film isn't made so, and its structure may differ.", "known_errors": "An initial-state shift can have the wrong sign beside a defect: in our first 450 or so defects, r²SCAN's hole added 0.4 to 1.0 eV at a hydroxyl, and took 0.3 to 1.0 eV from a metal with trapped electrons, 0.2 ± 0.1 from a hydride's metal and 0.1 ± 0.2 from an O beside a vacancy. Beside a charged defect that was alone, with no free carriers, the shifts would be roughly 0.2 eV higher for each positive charge and lower for each negative one, which can be 100% of them, and that isn't added. The few drawn atoms leave the zero of the shifts with a hole unsure by about 0.04 eV, or 8% of a shift of 0.5 eV. In five defects' cells, a cutoff of 600 eV or four k-points moved r²SCAN's shifts by at most 0.01 eV, or 2% of their mean size. Between gases, such shifts were within about 5% of those of PySCF with all electrons, though each metal had only two or three gases. No larger cell was tried, and no second code has repeated a film.", "lab_check": "Against hydroxyls' measured O 1s shifts in eight crystalline hydroxides and oxyhydroxides, r²SCAN's were 14% (0.16 eV) off on average, mostly too small, which passes our bar of 25%. LAK's and HSE06's were 12% off. In amorphous InGaZnO₄, ZnGa₂O₄ and ZnAl₂O₄, seven separations of O 1s from a metal's line, less the same in that metal's own oxide, were 92% (0.23 eV) off in r²SCAN, which misses that bar, though the sources themselves scatter by 0.1 to 0.3 eV. The shifts of metal–metal bonds in GaSe and InSe had the right sign and were 33% too small, but are too few for a test. No shift at a vacancy or a hydride was checked.", "series": "XPS shifts: added H atoms in amorphous InGaZnO₄ of low density (5.24 g/cm³)", "cell": {"name": "cell 5, site 109", "atoms_with_no_defect": "In24 Ga24 Zn24 O96", "side_Å": 13.19, "film's_density_g/cm³": 5.24}, "charge": "+1", "hydrogen_is": "a hydroxyl", "atoms_within_4_Å_of_the_defect_or_described_below,_by_their_numbers_in_this_cell,_xyz_in_Å": "H 168: 0.00 0.00 0.00; O 148: -0.38 0.90 -0.05; Ga 26: -1.45 0.77 -1.66; O 154: -0.44 -0.83 2.20; O 114: -1.16 -1.04 -1.92; O 109: 1.80 -0.17 -1.69; Zn 62: 1.18 2.27 0.35; In 4: -1.08 1.17 2.06; Zn 67: 0.58 -1.38 -2.77; Zn 70: -2.20 -1.60 2.02; O 94: -2.98 0.20 1.62; O 107: 0.03 3.02 1.74; O 133: 1.40 2.86 -1.44; O 93: -0.72 1.74 -3.01; Ga 27: 2.29 1.48 -2.28; O 80: 2.87 1.93 1.19; O 91: -3.18 1.21 -1.41; Ga 33: 3.37 -1.17 -1.54; O 87: 2.80 -2.72 -0.78", "atoms": [{"line": "O 1s of atom 148", "is": "a hydroxyl's O", "neighbours_(and_how_many_O_each_metal_has)": "Ga at 1.94 Å (4 O), Zn at 2.11 Å (4 O), In at 2.24 Å (6 O); H at 0.974 Å", "from_the_defect_Å": 0.97, "in_the_perfect_film": "Ga at 1.81 Å (4 O), Zn at 1.93 Å (4 O), In at 2.04 Å (5 O)", "moved_from_there_Å": 0.39, "initial-state_shift_in_r²SCAN_eV": 1.4, "of_which_the_change_from_the_perfect_film_eV": 2.13, "shift_with_the_hole_eV": {"r²SCAN": 2.22, "LAK": 2.32, "HSE06": 2.28}}, {"line": "Ga 2p of atom 26", "is": "the most changed metal within 4 Å", "neighbours": "O at 1.81, 1.81, 1.85 and 1.94 Å; nearest metal Zn at 3.02 Å", "from_the_defect_Å": 2.34, "in_the_perfect_film": "O at 1.81, 1.84, 1.84 and 1.87 Å; nearest metal Zn at 3.08 Å", "moved_from_there_Å": 0.11, "initial-state_shift_in_r²SCAN_eV": -0.05, "of_which_the_change_from_the_perfect_film_eV": 0.75, "shift_with_the_hole_eV": {"r²SCAN": -0.01, "LAK": -0.01, "HSE06": -0.02}}], "other_atoms_within_4_Å": {"columns": "the atom (and its neighbours), its distance from the defect in Å, its initial-state shift in r²SCAN, and the change in that from the perfect film, in eV", "rows": ["O 154 (In2Zn) 2.39 -0.41 0.21", "O 114 (InGaZn) 2.47 -0.06 0.29", "O 109 (Ga2Zn) 2.47 0.19 0.15", "Zn 62 (4 O) 2.58 0.30 0.51", "In 4 (6 O, was 5 O) 2.60 -0.05 0.45", "Zn 67 (4 O) 3.15 -0.14 0.12", "Zn 70 (4 O) 3.39 -0.05 0.13", "O 94 (In2Zn2) 3.39 -0.19 0.18", "O 107 (In3Zn) 3.48 0.56 0.42", "O 133 (GaZn3) 3.49 0.05 0.19", "O 93 (GaZn2) 3.55 -0.27 0.28", "Ga 27 (4 O) 3.55 -0.22 0.11", "O 80 (InGaZn) 3.65 0.02 0.11", "O 91 (InGaZn) 3.68 -0.20 0.32", "Ga 33 (4 O) 3.88 -0.01 0.06", "O 87 (InGaZn) 3.98 -0.38 0.04"]}, "initial-state_shifts_in_r²SCAN_of_the_cell's_95_O_other_than_a_hydroxyl's": {"mean_change_from_the_perfect_film_of_the_10_within_4_Å_eV": 0.22, "greatest_eV": {"here": 1.03, "at_the_same_sites_in_the_perfect_film": 1.01}, "number_over_+0.8_eV": {"here": 1, "at_the_same_sites_in_the_perfect_film": 1}}, "rough_addition_to_the_shifts_beside_the_defect_if_it_were_alone,_with_no_background_or_free_carriers,_as_a_point_charge_in_the_film's_calculated_static_permittivity_eV": 0.25, "mean_seconds_for_one_hole_on_16_vCPUs,_with_the_last_two_starting_from_r²SCAN's_orbitals": {"the start in PBEsol": 200, "r²SCAN": 308, "LAK": 400, "HSE06": 2698}, "run_times": ["r²SCAN ground state, with core levels and field gradients, in VASP, 2 runs (168 to 169 atoms): 719 to 764 s each on 16 vCPUs (AMD EPYC, Intel Xeon).", "single points with a core hole in r²SCAN, then LAK, then HSE06, in VASP, 2 runs (169 atoms): 2,960 to 4,257 s each on 16 vCPUs (AMD EPYC).", "LAK ground state, with core levels and field gradients, in VASP (169 atoms): 548 s on 16 vCPUs (Intel Xeon).", "HSE06 ground state, with core levels and field gradients, in VASP (169 atoms): 4,285 s on 16 vCPUs (AMD EPYC)."]}